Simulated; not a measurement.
{"formula": "Y2RuIrZn", "space_group": "Imm2", "property": "electric field gradients and quadrupole couplings", "method": {"name": "r²SCAN", "program": "dft", "known_error": "These runs use's own PAW data, which differ from the ground state's."}, "notes": ["The gradients are for atoms at rest. Vzz is the tensor's principal value of largest size. A coupling is the size of eQVzz/h, for the isotope's tabulated quadrupole moment Q (Stone, IAEA, INDC(NDS)-0833, 2021).", "Spin–orbit coupling is left out, which can move the gradients at and beside Ir. In our tests it moved some heavy elements' by next to nothing, and Bi's in Bi₂Se₃ by over half."], "caution": "Some of these results are doubtful; see the notes after them.", "values": {"sites": {"Y": {"Vzz_1e21_V_per_m2": -7.24, "asymmetry": 0.52}, "Ru": {"Vzz_1e21_V_per_m2": -10.5, "asymmetry": 0.34, "isotope": "101Ru", "quadrupole_coupling_size_MHz": 117, "highest_NQR_line_MHz": 34.4}, "Ir": {"Vzz_1e21_V_per_m2": -27.6, "asymmetry": 0.54, "Vzz_axis": "along c (towards a neighbouring Ru)", "isotope": "191Ir", "quadrupole_coupling_size_MHz": 546, "highest_NQR_line_MHz": 286}, "Zn": {"Vzz_1e21_V_per_m2": 9.89, "asymmetry": 0.47, "isotope": "67Zn", "quadrupole_coupling_size_MHz": 29.2, "highest_NQR_line_MHz": 8.41}}}, "structure": {"cell": {"a": 4.192, "b": 8.268, "c": 5.744}, "sites": [["Y", "4d", 0, 0.2921, 0], ["Ru", "2a", 0, 0, 0.2771], ["Ir", "2a", 0, 0, 0.7218], ["Zn", "2b", 0, 0.5, 0.5046]], "relaxed_in": "r²SCAN", "starting_structure": "a calculated one from the Open Quantum Materials Database"}, "ground_state": {"method": "r²SCAN", "program": "dft", "energy_above_hull_meV_per_atom": 4, "magnetic_order": "none"}, "notes_on_the_results": {"notes": ["By Löwdin's projections in the DFT code, Ir's d orbitals hold 8.22 electrons, and dxy + dx²−y² − (dxz + dyz)/2 − dz² is +0.16, with z along the axis of Vzz. These counts move charge from anions to cations, so they compare only between sites with like neighbours, and to about 0.03 electron. A positive imbalance makes Vzz more positive, but uneven p orbitals, which aren't counted, often outweigh it.", "The gradient at Ir is less sure than the known error says.", "At Y, Ru and Zn, a coarser mesh of k-points may change the gradient by up to a quarter, or by 0.04 × 10²¹ V/m² where it is small."]}, "run_times": {"this_property": ["r²SCAN single point with electric field gradients (5 atoms, 4,000 k-points): 90 s on 4 vCPUs (Intel Xeon).", "r²SCAN single point with electric field gradients on a coarser k-mesh as a check (5 atoms, 1,944 k-points): 34 s on 4 vCPUs (Intel Xeon).", "r²SCAN single point (5 atoms, 864 k-points): 32 s on 4 vCPUs (AMD EPYC).", "Together these used 10 vCPU-minutes."]}}